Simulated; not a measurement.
{"formula": "Cs3CeY2Te6", "space_group": "C2/m", "property": "refractive index and optical absorption", "method": {"name": "r²SCAN+rVV10 by independent particles, moved to HSE06's gap, without excitons, local fields, phonons or spin–orbit coupling", "program": "dft", "known_error": "We have no test on magnets, and in our tests on 54 other crystals with direct gaps over 1.2 eV, it missed the refractive index measured below the gap by 3% on average."}, "notes": ["Spin–orbit coupling, which is left out, splits a partly filled f shell, and may change the gap and this spectrum markedly.", "The onsets share the error of HSE06's gap. We have no test on such magnets, and in our tests on 44 magnetic insulators of 3d metals HSE06 missed the measured gap by 0.7 eV on average.", "Coordinates of k are in the reciprocal axes of the conventional cell.", "The remaining notes are on the crystal's structure and ground state.", "r²SCAN leaves the 4f electron of trivalent Ce at the Fermi level, which can make an insulator a metal. A partly filled 4f shell has several states in r²SCAN, and a calculation can end in one that is up to 0.1 eV per atom above the lowest.", "r²SCAN+rVV10 can choose the wrong magnetic order, or give one to a crystal that really has none."], "caution": "Some of these results are doubtful; see the notes after them.", "structure": {"cell": {"a": 7.907, "b": 13.695, "c": 9.239, "beta": 106.58}, "sites": [["Cs", "2a", 0, 0, 0], ["Cs", "4g", 0, 0.3364, 0], ["Ce", "2d", 0, 0.5, 0.5], ["Y", "4h", 0, 0.167, 0.5], ["Te", "4i", 0.2218, 0, 0.6923], ["Te", "8j", 0.2358, 0.3289, 0.6938]], "relaxed_in": "r²SCAN+rVV10", "starting_structure": "a calculated one from the Alexandria database"}, "values": {"refractive_index_at_long_wavelengths": 2.25, "electronic_permittivity": 5.05, "refractive_index_at_589_nm": 2.36, "refractive_index_at_589_nm_by_polarisation": {"perpendicular to the ab plane": 2.29, "along b": 2.4, "along a": 2.4}, "birefringence_at_long_wavelengths": 0.079, "birefringence_at_589_nm": 0.107, "abbe_number": null, "onset_of_direct_absorption_at_1_per_μm_eV": 3.59, "onset_above_band_gap_eV": 1.57, "onset_of_direct_absorption_at_10_per_μm_eV": 4.04, "direct_absorption_at_589_nm_per_μm": 0, "efficiency_of_an_ideal_solar_cell_0.5_μm_thick_by_direct_absorption_percent": 1.9}, "ground_state": {"method": "r²SCAN+rVV10", "program": "dft", "energy_above_hull_meV_per_atom": 3, "magnetic_order": "ferromagnetic", "kind_of_order_is_decided_in_this_method": false}, "notes_on_the_results": {"notes": ["Every transition is moved up by 1.61 eV, which makes the least direct gap 2.59 eV, as in HSE06. The band gap in HSE06 is 2.02 eV, and without a phonon or the flip of a spin nothing is absorbed between the two.", "The transition across r²SCAN+rVV10's least direct gap, at the zone-boundary point k = (0, 1, 0), is forbidden or nearly so: its Kane energy 2|p|²/m is under 0.01 eV. The first transition at that point whose mean Kane energy is 1 eV or more lies 1.43 eV higher.", "Direct absorption that is under 1 per μm, but can still matter in a thick piece, begins at the least direct gap of 2.59 eV.", "Some polarisation reaches 1 per μm at 3.57 eV, and at 3.83 eV all of them do, a spread of 0.26 eV. The first polarisation lies along a and the last perpendicular to the ab plane, 90° apart.", "Up to 10 eV, the mean ε₂, smoothed by 0.1 eV, has peaks of 8.8 at 4.5 eV and 8.5 at 6.4 eV.", "The mean index rises by 0.1006 from 656 to 486 nm, for an Abbe number of 13.6, which doesn't count, since the crystal absorbs at or near those wavelengths.", "Sunlight (AM1.5G) offers 14.1 mA/cm² above the band gap of 2.02 eV, of which a film 500 nm thick on a mirror, with no reflection at its front, absorbs 1.2 by direct transitions. With only the radiative loss of a perfect absorber with that gap, a film's efficiency would be 1.9%. That is as uncertain as the absorption near the edge.", "The shift exceeds the gap that it corrects, so the strength of the absorption near the edge is uncertain. Where that absorption is strong, the index is uncertain too, even at long wavelengths. In a magnet one shift for all transitions is crude, and those within an ion's own shell, which colour many such crystals, are missing. If p, d or f levels of Te form a band edge, spin–orbit coupling mixes them, which can brighten a weak or forbidden transition, though not one that parity forbids, and can shrink the spread between polarisations. r²SCAN+rVV10 misplaces the f levels of Ce, so the transitions from or to them are unreliable.", "The remaining notes are on the crystal's structure and ground state.", "The magnetic order is undecided, since the lowest states are too close to rank with confidence. The spins lie 7.9 Å or more apart and hardly couple, so they would be paramagnetic at all but the lowest temperatures.", "Beside the open 4f shell of trivalent Ce, the gap in r²SCAN+rVV10 usually opens at the 4f levels, and one of this size was typically a third of HSE06's in our tests."]}, "run_times": {"this_property": ["HSE06 single point with band energies (12 atoms, 18 k-points, bands at 4 k-points, spin-polarised): 7.9 min on 16 vCPUs (Intel Xeon).", "r²SCAN+rVV10 single point with independent-particle optics, 2 runs (12 atoms, 96 k-points, spin-polarised): 2.0 min (1 k-point for the optics, 44 empty bands) and 15 min (102 empty bands, k·p interpolation between the k-points) on 16 vCPUs (Intel Xeon).", "Together these used 6.6 vCPU-hours."]}}